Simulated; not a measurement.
{"formula": "VFePd4", "space_group": "P4/mmm", "property": "electric field gradients and quadrupole couplings", "method": {"name": "r²SCAN", "program": "our DFT code", "known_error": "In our tests on 74 crystals, none a known magnet or with a U, 83 quadrupole couplings lay typically 10% from the measured ones, but small ones can be far off, and in four salts with nearly degenerate d orbitals Fe's Mössbauer splittings were mostly 1.6 to 3 times too large."}, "notes": ["The gradients are for atoms at rest. Vzz is the tensor's principal value of largest size. A coupling is the size of eQVzz/h, for the isotope's tabulated quadrupole moment Q (Stone, IAEA, INDC(NDS)-0833, 2021). A site's number counts its element's sites in the structure's order.", "The gradients are those of the magnetic state, whose order, uneven filling of the orbitals or slight distortion can give a site a gradient or an asymmetry that the structure's symmetry forbids. Where it makes a site's atoms differ, the largest is given. An NQR line leaves out the hyperfine field of that order, which would split it.", "The remaining notes are on the crystal's structure and ground state.", "r²SCAN puts the magnetic metals Cr, Fe and Co too low in energy beside many of their compounds, so one that has been made can seem unstable, most of all where that element is among its competing phases.", "r²SCAN can give a metal moments that are too large, or that the real one lacks, and can choose the wrong order."], "caution": "Some of these results are doubtful; see the notes after them.", "structure": {"cell": {"a": 2.752, "c": 11.384}, "sites": [["V", "1a", 0, 0, 0], ["Fe", "1d", 0.5, 0.5, 0.5], ["Pd", "2g", 0, 0, 0.344], ["Pd", "2h", 0.5, 0.5, 0.1616]], "relaxed_in": "r²SCAN", "starting_structure": "a calculated one from the Alexandria database"}, "values": {"sites": {"V": {"Vzz_1e21_V_per_m2": 2.98, "asymmetry": 0.34, "Vzz_axis": "at right angles to c (towards a neighbouring V)", "isotope": "51V", "quadrupole_coupling_size_MHz": 3.74, "highest_NQR_line_MHz": 0.793}, "Fe": {"Vzz_1e21_V_per_m2": 2.8, "asymmetry": 0.25}, "Pd1": {"Vzz_1e21_V_per_m2": 4.21, "asymmetry": 0.12, "isotope": "105Pd", "quadrupole_coupling_size_MHz": 67.2, "highest_NQR_line_MHz": 20.1}, "Pd2": {"Vzz_1e21_V_per_m2": 2.84, "asymmetry": 0.51, "isotope": "105Pd", "quadrupole_coupling_size_MHz": 45.3, "highest_NQR_line_MHz": 13.0}}}, "ground_state": {"method": "r²SCAN", "program": "our DFT code", "energy_above_hull_meV_per_atom": 32, "magnetic_order": "antiferromagnetic"}, "notes_on_the_results": {"notes": ["By Löwdin's projections, V's d orbitals hold 3.77 electrons, and dxy + dx²−y² − (dxz + dyz)/2 − dz² is +0.14, with z along the axis of Vzz. These counts move charge from anions to cations, so they compare only between sites with like neighbours, and to about 0.03 electron. A positive imbalance makes Vzz more positive, but uneven p orbitals, which aren't counted, often outweigh it.", "The gradient at Pd1 and Pd2 is what is left of large parts that cancel. In our repeats of gradients over 0.3 × 10²¹ V/m² that passed our other checks, our DFT code's and VASP's sizes differed by over a quarter at 3 of 36 sites of Pd and 12 of 55 of Pt.", "At Fe, Pd1 and Pd2, a coarser mesh of k-points may change the gradient by up to a quarter, or by 0.04 × 10²¹ V/m² where it is small.", "The remaining notes are on the crystal's structure and ground state.", "In its magnetic order, a distortion strains the crystal by up to 0.4%, which is averaged out in the structure that is given."]}, "run_times": {"this_property": ["Our DFT code, r²SCAN single point with electric field gradients, 2 runs (24 atoms, spin-polarised): 2.2 min (288 k-points) and 2.5 min (512 k-points) on 16 vCPUs (Intel Xeon).", "Our DFT code, r²SCAN single point (24 atoms, 288 k-points, spin-polarised): 2.1 min on 16 vCPUs (Intel Xeon).", "Together these used 1.8 vCPU-hours."]}}